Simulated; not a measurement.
{"formula": "MnPdAu2", "space_group": "P4/mmm", "property": "orbital make-up of the electronic states", "method": {"name": "r²SCAN, with Löwdin's projections of the states", "program": "our DFT code", "known_error": "In our tests on 61 crystals, our DFT code and VASP agreed within 0.05 eV on a centre and 1 point on a share nine times in ten, but another choice of orbitals often changes a share by 10 to 60% of itself, and typically moves a centre by 0.1 eV, or by 0.3 for an early metal's d and 0.7 for a metal's p."}, "notes": ["Our DFT code projects the states on free atoms' orbitals, made orthogonal by Löwdin's method, and our own script averages over energy, so counts and shares are approximate.", "A shell's centre is the mean energy of the middle 80% of its filled states, over all its element's atoms, and its marks are the means around their 10% and 90% points. Its count includes its share of the bonds, so a formally empty shell has one too.", "Energies are from the Fermi level, and states are counted down to −12 eV. A shell may have gaps between its marks, so its centre is a mean and needn't be a level. Weight in a distant band can pull a mark far out, and the centre too.", "Densities of states are of both spins, and are converged to about 5%, except beside narrow peaks and in dips. Those at the Fermi level are averaged over about 0.1 eV, so beside a steep edge they take in its tail.", "These states are calculated without spin–orbit coupling, which would split Au 5d.", "The remaining notes are on the crystal's structure and ground state.", "r²SCAN can give a metal moments that are too large, or that the real one lacks, and can choose the wrong order."], "caution": "Some of these results are doubtful; see the notes after them.", "values": {"filled_shells": {"Mn 3d": {"electrons_per_atom": 5.4, "centre_eV": -3.66, "lower_mark_eV": -5.7, "upper_mark_eV": -2.1}, "Pd 4d": {"electrons_per_atom": 9.5, "centre_eV": -2.95, "lower_mark_eV": -5.6, "upper_mark_eV": -1.6}, "Au 5d": {"electrons_per_atom": 9.7, "centre_eV": -4.95, "lower_mark_eV": -6.5, "upper_mark_eV": -2.6}}, "states_at_the_fermi_level_per_eV_per_atom": 0.21, "mean_states_per_eV_per_atom_in_ranges_from_the_fermi_level": {"−1.5 to 0 eV": 0.34, "−0.3 to 0 eV": 0.19, "0 to 0.3 eV": 0.26, "0 to 1.5 eV": 0.53}, "shares_at_the_fermi_level_percent": {"Au 5d": 14, "Mn 3d": 12, "Pd 4d": 12, "the rest": 62}, "states_at_the_fermi_level_per_eV_per_atom_of_its_element": {"Mn 3d": 0.11, "Pd 4d": 0.098, "Au 5d": 0.058}}, "structure": {"cell": {"a": 4.029, "c": 3.987}, "sites": [["Mn", "1a", 0, 0, 0], ["Pd", "1c", 0.5, 0.5, 0], ["Au", "2e", 0, 0.5, 0.5]], "relaxed_in": "r²SCAN", "starting_structure": "a calculated one from the Open Quantum Materials Database"}, "ground_state": {"method": "r²SCAN", "program": "our DFT code", "energy_above_hull_meV_per_atom": 0, "magnetic_order": "antiferromagnetic"}, "notes_on_the_results": {"notes": ["Within 1.5 eV of the Fermi level the density of states, per eV and atom and averaged over about 0.1 eV, is highest (0.87) at +1.35 eV. Within 1.5 eV of the Fermi level it is lowest (0.17) at −0.45 eV.", "The rest of the states lies in shells that aren't named, such as most elements' outer s, or in no orbital, as between the atoms. At the Fermi level it is so large that the named shells are a poor description. Most metals' empty p shells aren't projected on, so their neighbours' counts and shares take in part of that weight."]}, "run_times": {"this_property": ["Our DFT code, r²SCAN single point with density of states (8 atoms, 405 k-points, 2,304-point k-mesh for the density of states, spin-polarised): 18 s on 16 vCPUs (AMD EPYC)."]}}